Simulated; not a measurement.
{"formula": "Ba3CuPu2O9", "space_group": "C2/m", "property": "refractive index and optical absorption", "method": {"name": "r²SCAN by independent particles, moved to HSE06's gap, without excitons, local fields, phonons or spin–orbit coupling", "program": "dft", "known_error": "We have no test on magnets, and in our tests on 54 other crystals with direct gaps over 1.2 eV, it missed the refractive index measured below the gap by 3% on average."}, "notes": ["Spin–orbit coupling, which is left out, splits a partly filled f shell, and may change the gap and this spectrum markedly.", "The onsets share the error of HSE06's gap. We have no test on such magnets, and in our tests on four magnetic dioxides of actinides HSE06 missed the measured gap by 0.3 eV on average.", "The remaining notes are on the crystal's structure and ground state.", "r²SCAN binds monovalent Cu in oxides too weakly against divalent Cu and the metal, by about 0.1 eV for each Cu atom in our test against measurement. So it makes Cu₂O unstable against CuO and Cu, though the real one is stable.", "A partly filled 5f shell has several states in r²SCAN, and a calculation can end in one that is up to 0.1 eV per atom above the lowest, with another gap and another ranking of the magnetic orders. An order of the 5f electrons can distort a crystal far more here than it really does: in our tests it strained a cubic one by 3.5%.", "r²SCAN puts the filled 5f levels of plutonium too high and the empty ones too low, so the real gap may be much wider than r²SCAN's, as it was by 1.5 to 2 eV in our tests of three dioxides.", "r²SCAN can choose the wrong magnetic order, or give one to a crystal that really has none."], "caution": "Some of these results are doubtful; see the notes after them.", "values": {"refractive_index_at_long_wavelengths": 2.22, "electronic_permittivity": 4.95, "refractive_index_at_589_nm": 2.33, "refractive_index_at_589_nm_by_polarisation": {"nearly perpendicular to the bc plane": 2.32, "along b": 2.32, "at 6° from c": 2.36}, "birefringence_at_long_wavelengths": 0.036, "birefringence_at_589_nm": 0.042, "abbe_number": null, "onset_of_direct_absorption_at_1_per_μm_eV": 2.91, "onset_above_band_gap_eV": 0.21, "onset_of_direct_absorption_at_10_per_μm_eV": 3.38, "direct_absorption_at_589_nm_per_μm": 0, "efficiency_of_an_ideal_solar_cell_0.5_μm_thick_by_direct_absorption_percent": 5.3}, "structure": {"cell": {"a": 10.596, "b": 5.874, "c": 7.387, "beta": 93.08}, "sites": [["Ba", "2a", 0, 0, 0], ["Ba", "4i", 0.3302, 0, 0.656], ["Cu", "2c", 0, 0, 0.5], ["Pu", "4i", 0.3412, 0, 0.1778], ["O", "2b", 0, 0.5, 0], ["O", "4e", 0.25, 0.25, 0], ["O", "4i", 0.1874, 0, 0.3313], ["O", "8j", 0.0727, 0.2393, 0.6644]], "relaxed_in": "r²SCAN", "starting_structure": "a calculated one from the Alexandria database"}, "ground_state": {"method": "r²SCAN", "program": "dft", "energy_above_hull_meV_per_atom": 23, "magnetic_order": "antiferromagnetic"}, "notes_on_the_results": {"notes": ["Every transition is moved up by 1.83 eV, which makes the least direct gap 2.70 eV, as in HSE06. That is also its band gap.", "The transition across r²SCAN's least direct gap is forbidden or nearly so: its Kane energy 2|p|²/m is under 0.01 eV. The first transition at that point whose mean Kane energy is 1 eV or more lies 1.80 eV higher.", "Some polarisation reaches 1 per μm at 2.90 eV, and at 3.02 eV all of them do, a spread of 0.12 eV. The first polarisation lies at 40° from c and the last at 37° from a, 84° apart.", "Up to 10 eV, the mean ε₂, smoothed by 0.1 eV, has peaks of 5.4 at 4.4 eV and 3.7 at 7.6 eV.", "The mean index rises by 0.1052 from 656 to 486 nm, for an Abbe number of 12.7, which doesn't count, since the crystal absorbs at or near those wavelengths.", "Sunlight (AM1.5G) offers 4.0 mA/cm² above the band gap of 2.70 eV, of which a film 500 nm thick on a mirror, with no reflection at its front, absorbs 2.4. With only the radiative loss of a perfect absorber with that gap, a film's efficiency would be 5.3%. That is as uncertain as the absorption near the edge.", "The shift exceeds the gap that it corrects, so the strength of the absorption near the edge is uncertain. Where that absorption is strong, the index is uncertain too, even at long wavelengths. In a magnet one shift for all transitions is crude, and those within an ion's own shell, which colour many such crystals, are missing. With Pu, spin–orbit coupling could lower the edge by anything from almost nothing to about 1.2 eV, and no value from this spectrum is corrected for that. If p, d or f levels of Pu form a band edge, spin–orbit coupling mixes them, which can brighten a weak or forbidden transition, though not one that parity forbids, and can shrink the spread between polarisations. r²SCAN misplaces the f levels of Pu, so the transitions from or to them are unreliable.", "The remaining notes are on the crystal's structure and ground state.", "The crystal's relaxation began in space group P-3m1 with 15 atoms in the primitive cell, and didn't keep that symmetry.", "The ground state's moments on plutonium are the spins alone, without the orbital moments that spin–orbit coupling brings. The real moments on plutonium, and their order, may be quite different, or they may vanish."]}, "run_times": {"this_property": ["HSE06 single point with band energies, 2 runs (30 atoms, 18 k-points, bands at 6 k-points, spin-polarised): 15 to 37 min each on 16 vCPUs (AMD EPYC).", "PBEsol+U single point, 2 runs (30 atoms, 8 k-points, spin-polarised): 21 to 30 s each on 4 vCPUs (AMD EPYC).", "PBEsol+U search for the lowest filling of the orbitals (30 atoms, 8 k-points, spin-polarised, light settings): 2.9 min on 4 vCPUs (AMD EPYC).", "r²SCAN single point with independent-particle optics, 2 runs (30 atoms, 90 k-points, spin-polarised): 99 s (1 k-point for the optics, 118 empty bands) and 30 min (174 empty bands, k·p interpolation between the k-points) on 16 vCPUs (AMD EPYC).", "Together these used 22 vCPU-hours."]}}